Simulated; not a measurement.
{"formula": "WMnCoIr", "space_group": "Pmmm", "property": "orbital make-up of the electronic states", "method": {"name": "r²SCAN, with Löwdin's projections of the states", "program": "our DFT code", "known_error": "In our tests on 61 crystals, our DFT code and VASP agreed within 0.05 eV on a centre and 1 point on a share nine times in ten, but another choice of orbitals often changes a share by 10 to 60% of itself, and typically moves a centre by 0.1 eV, or by 0.3 for an early metal's d and 0.7 for a metal's p."}, "notes": ["Our DFT code projects the states on free atoms' orbitals, made orthogonal by Löwdin's method, and our own script averages over energy, so counts and shares are approximate.", "A shell's centre is the mean energy of the middle 80% of its filled states, over all its element's atoms, and its marks are the means around their 10% and 90% points. Its count includes its share of the bonds, so a formally empty shell has one too.", "Energies are from the Fermi level, and states are counted down to −12 eV, or −17 for W 5d. A shell may have gaps between its marks, so its centre is a mean and needn't be a level. Weight in a distant band can pull a mark far out, and the centre too.", "Densities of states are of both spins, and are converged to about 5%, except beside narrow peaks and in dips. Those at the Fermi level are averaged over about 0.1 eV, so beside a steep edge they take in its tail.", "The rest of the states lies in shells that aren't named, such as most elements' outer s, or in no orbital, as between the atoms. Most metals' empty p shells aren't projected on, so their neighbours' counts and shares take in part of that weight.", "These states are calculated without spin–orbit coupling, which would split Ir 5d and W 5d.", "The remaining notes are on the crystal's structure and ground state.", "r²SCAN puts the magnetic metals Cr, Fe and Co too low in energy beside many of their compounds, so one that has been made can seem unstable, most of all where that element is among its competing phases.", "r²SCAN can give a metal moments that are too large, or that the real one lacks, and can choose the wrong order."], "values": {"filled_shells": {"W 5d": {"electrons_per_atom": 5.0, "centre_eV": -3.39, "lower_mark_eV": -6.0, "upper_mark_eV": -0.9}, "Mn 3d": {"electrons_per_atom": 5.7, "centre_eV": -2.69, "lower_mark_eV": -5.1, "upper_mark_eV": -0.9}, "Co 3d": {"electrons_per_atom": 7.8, "centre_eV": -2.5, "lower_mark_eV": -4.8, "upper_mark_eV": -0.8}, "Ir 5d": {"electrons_per_atom": 7.9, "centre_eV": -3.94, "lower_mark_eV": -5.9, "upper_mark_eV": -1.4}}, "states_at_the_fermi_level_per_eV_per_atom": 0.45, "mean_states_per_eV_per_atom_in_ranges_from_the_fermi_level": {"−1.5 to 0 eV": 0.92, "−0.3 to 0 eV": 0.49, "0 to 0.3 eV": 0.5, "0 to 1.5 eV": 0.88}, "shares_at_the_fermi_level_percent": {"Co 3d": 32, "W 5d": 22, "Mn 3d": 22, "Ir 5d": 16, "the rest": 8}, "states_at_the_fermi_level_per_eV_per_atom_of_its_element": {"W 5d": 0.4, "Mn 3d": 0.39, "Co 3d": 0.58, "Ir 5d": 0.3}}, "structure": {"cell": {"a": 3.663, "b": 3.786, "c": 3.789}, "sites": [["W", "1a", 0, 0, 0], ["Mn", "1f", 0.5, 0.5, 0], ["Co", "1d", 0.5, 0, 0.5], ["Ir", "1g", 0, 0.5, 0.5]], "relaxed_in": "r²SCAN", "starting_structure": "a calculated one from the Alexandria database"}, "ground_state": {"method": "r²SCAN", "program": "our DFT code", "energy_above_hull_meV_per_atom": 151, "magnetic_order": "ferrimagnetic"}, "notes_on_the_results": {"notes": ["Within 1.5 eV of the Fermi level the density of states, per eV and atom and averaged over about 0.1 eV, is highest (1.50) at the lower end of that range. Within 1.5 eV of the Fermi level it is lowest (0.45) at the Fermi level."]}, "run_times": {"this_property": ["Our DFT code, r²SCAN single point with density of states (4 atoms, 810 k-points, 5,202-point k-mesh for the density of states, spin-polarised): 30 s on 16 vCPUs (AMD EPYC)."]}}